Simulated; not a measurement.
{"formula": "AgPtAuO4", "space_group": "Imma", "property": "relaxed structure and formation energy", "method": {"name": "r²SCAN", "program": "our DFT code", "known_error": "On oxides and halides in our tests, it missed measured formation enthalpies by 0.07 eV per atom and volumes by 1% on average. Its competing phases and elements may have used any of our builds. Put on one zero, their energies agreed within 0.13 meV per atom in nine of ten, but about one magnetic run in fifty ended in another state."}, "notes": ["A learned potential took the relaxation's first steps, and DFT finished it. No distortion of lower symmetry was looked for, except any that an order of spins or orbitals brings, so the crystal may be unstable against one.", "The values with spin–orbit coupling rest on a further run, with no atom moved. All the others leave it out. In our tests on six compounds, our DFT code and VASP differed by 0.01 eV per atom on average in the coupling's effect on the formation energy.", "The hull is built from a list of measured and predicted phases of these elements, in the same method. Most of those were relaxed by a learned potential and then loosely by DFT, which in a few left the potential's cell as it was.", "In our tests the cohesive energies of 22 transition metals missed by 0.4 eV per atom on average, and a compound carries its elements' errors in proportion.", "A label such as O1 counts that element's sites, in the structure's order.", "The formation energy is relative to fcc Ag, fcc Pt, fcc Au and O₂ molecules.", "Our list of phases has no other structure of this formula, so none was compared.", "r²SCAN puts Cu's and Ag's filled d levels too high, so such a compound's gap is typically 0.8 to 1.5 eV too narrow, and can close."], "caution": "Some of these results are doubtful; see the notes after them.", "values": {"formation_energy_eV_per_atom": -0.299, "energy_above_hull_meV_per_atom": 97, "cohesive_energy_eV_per_atom": 3.63, "band_gap_eV": 0.0, "states_at_fermi_level_per_eV_per_atom": 0.29, "unenhanced_sommerfeld_coefficient_mJ_per_K2_per_mol_of_atoms": 0.67, "density_g_per_cm3": 9.82, "volume_Å3_per_atom": 13.62, "magnetic_order": "none", "formation_energy_with_spin_orbit_eV_per_atom": -0.32, "band_gap_with_spin_orbit_eV": 0.0, "states_at_fermi_level_with_spin_orbit_per_eV_per_atom": 0.25, "dimensions_of_bonding": 3, "is_polar": false, "nearest_neighbours_Å": {"Pt–O": 2.01, "Au–O": 2.07, "Ag–O": 2.23}, "neighbours": {"Ag": "4 O (2 at 2.23 and 2 at 2.37 Å) [AgO₄ tetrahedron, angles 99 to 115°]", "Pt": "6 O (2 at 2.01 and 4 at 2.02 Å) [PtO₆ octahedron, angles 79 to 101°]", "Au": "6 O (4 at 2.07 and 2 at 2.75 Å) [AuO₄ square, angles 78 to 102°]", "O1": "1 Pt at 2.01 Å, 2 Au at 2.07 Å and 1 Ag at 2.37 Å", "O2": "2 Pt at 2.02 Å (100° apart), 1 Ag at 2.23 Å and 1 Au at 2.75 Å"}, "shortest_distances_of_other_pairs_Å": {"Au–Au": 2.98, "Pt–Pt": 3.1, "Pt–Au": 3.36, "Ag–Ag": 3.55, "Ag–Au": 3.57, "Ag–Pt": 3.73}, "lowest_mixture_of_other_formulas": [{"formula": "AgAuO2", "space_group": "P2_1/c", "share_of_atoms": 0.571, "formation_energy_eV_per_atom": -0.224, "structure_is_from": "the Materials Project"}, {"formula": "PtO2", "space_group": "Pnnm", "share_of_atoms": 0.429, "formation_energy_eV_per_atom": -0.625, "structure_is_from": "the Materials Project"}], "energy_above_that_mixture_meV_per_atom": 97}, "structure": {"cell": {"a": 5.964, "b": 6.206, "c": 10.301}, "sites": [["Ag", "4e", 0, 0.25, 0.6565], ["Pt", "4a", 0, 0, 0], ["Au", "4c", 0.25, 0.25, 0.25], ["O", "8h", 0, 0.0398, 0.1932], ["O", "8i", 0.2155, 0.25, 0.9841]], "relaxed_in": "r²SCAN", "before_relaxation": {"source": "a calculated one from the Alexandria database", "space_group": "Imma", "cell": {"a": 6.132, "b": 6.289, "c": 10.422}, "sites": [["Ag", "4e", 0, 0.25, 0.6534], ["Pt", "4a", 0, 0, 0], ["Au", "4c", 0.25, 0.25, 0.25], ["O", "8h", 0, 0.0383, 0.1938], ["O", "8i", 0.2112, 0.25, 0.9833]]}}, "notes_on_the_results": {"notes": ["The states at the Fermi level are averaged over about 0.1 eV. Its bands overlap so little that this average may be what gives it most of them, so they and the Sommerfeld coefficient are only rough.", "Through its 4 O, Ag shares corners with 6 Pt and 6 Au. Through its 6 O, Pt shares edges with 2 Pt and 4 Au, and corners with 6 Ag. Through its 6 O, Au shares edges with 4 Pt and 2 Au, and corners with 6 Ag.", "No lower state came from starting with parallel or opposed spins.", "Any gap is under 0.05 eV, as the valence and conduction bands touch or nearly do. They are at most 0.02 eV apart.", "With spin–orbit coupling any gap is at most 0.04 eV."]}, "run_times": {"relaxation_and_ground_state": ["The learned potential PET-MAD, first guess at the structure, which DFT may not use (14 atoms): 17 s on 4 vCPUs (AMD EPYC).", "Our DFT code, r²SCAN single point, 9 runs (14 atoms): from 14 s to 22 s (both of those: 5×5×5 k-mesh, spin-polarised, light settings) on 4 vCPUs (AMD EPYC), summing to 2.4 min.", "Our DFT code, r²SCAN single point, 8 runs: from 8 s (14 atoms, 5×5×5 k-mesh, spin-polarised, light settings) to 28 s (28 atoms, 64 k-points, spin-polarised, light settings) on 16 vCPUs (AMD EPYC), summing to 2.0 min.", "Our DFT code, r²SCAN relaxation (14 atoms, 200 k-points, 6 steps): 14 s on 16 vCPUs (AMD EPYC).", "Our DFT code, r²SCAN single point with band energies, 2 runs (14 atoms, 245 k-points): 11 s (bands at 196 k-points) and 29 s (bands at 632 k-points) on 16 vCPUs (AMD EPYC).", "Our DFT code, r²SCAN single point with band energies (14 atoms, 245 k-points, bands at 15 k-points): 17 s on 4 vCPUs (AMD EPYC).", "Our DFT code, r²SCAN single point with density of states (14 atoms, 5×5×5 k-mesh, 10×10×10 k-mesh for the density of states): 11 s on 16 vCPUs (AMD EPYC).", "Our DFT code, r²SCAN+SOC single point with density of states (14 atoms, 5×5×5 k-mesh, 10×10×10 k-mesh for the density of states): 2.2 min on 16 vCPUs (AMD EPYC).", "Our DFT code, r²SCAN+SOC single point with band energies (14 atoms, 5×5×5 k-mesh, bands at 12 k-points): 13 s on 16 vCPUs (AMD EPYC).", "Together these used 1.7 vCPU-hours."]}}